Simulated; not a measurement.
{"formula": "AlGe", "space_group": "Cm", "property": "relaxed structure and formation energy", "method": {"name": "r²SCAN", "program": "dft", "known_error": "On alloys and other crystals with few anions or none in our tests, it missed measured formation enthalpies by 0.05 eV per atom and volumes by 1.5% on average. Its competing phases and elements may have used any of our builds. Put on one zero, their energies agreed within 0.13 meV per atom in nine of ten, but about one magnetic run in fifty ended in another state."}, "notes": ["A learned potential took the relaxation's first steps, and DFT finished it. No distortion of lower symmetry was looked for, except any that an order of spins or orbitals brings, so the crystal may be unstable against one.", "The hull is built from a list of measured and predicted phases of these elements, in the same method. Most of those were relaxed by a learned potential and then loosely by DFT, which in a few left the potential's cell as it was.", "The states at the Fermi level are averaged over about 0.1 eV.", "A label such as Al1 counts that element's sites, in the structure's order.", "The formation energy is relative to fcc Al and diamond Ge.", "Our list of phases has no other structure of this formula, so none was compared."], "values": {"formation_energy_eV_per_atom": 0.092, "energy_above_hull_meV_per_atom": 92, "cohesive_energy_eV_per_atom": 3.64, "band_gap_eV": 0.0, "states_at_fermi_level_per_eV_per_atom": 0.19, "unenhanced_sommerfeld_coefficient_mJ_per_K2_per_mol_of_atoms": 0.44, "density_g_per_cm3": 3.97, "volume_Å3_per_atom": 20.82, "magnetic_order": "none", "dimensions_of_bonding": 3, "is_polar": true, "nearest_neighbours_Å": {"Al–Ge": 2.48}, "neighbours": {"Al1": "5 Ge (1 at 2.48, 2 at 2.60 and 2 at 2.67 Å) and 2 Al at 3.00 Å", "Al2": "4 Ge (1 at 2.48, 1 at 2.50 and 2 at 2.59 Å) and 2 Al at 3.00 Å", "Ge1": "4 Al (2 at 2.48 and 2 at 2.60 Å)", "Ge2": "5 Al (1 at 2.50, 2 at 2.59 and 2 at 2.67 Å) and 2 Ge at 3.00 Å"}, "lowest_mixture_of_other_formulas": [{"formula": "Al", "share_of_atoms": 0.5}, {"formula": "Ge", "share_of_atoms": 0.5}], "energy_above_that_mixture_meV_per_atom": 92}, "structure": {"cell": {"a": 7.966, "b": 2.996, "c": 7.961, "beta": 118.74}, "sites": [["Al", "2a", 0, 0, 0], ["Al", "2a", 0.0398, 0, 0.4798], ["Ge", "2a", 0.1961, 0, 0.8349], ["Ge", "2a", 0.6822, 0, 0.314]], "relaxed_in": "r²SCAN", "before_relaxation": {"source": "a calculated one from the Alexandria database", "space_group": "Cm", "cell": {"a": 8.043, "b": 3.027, "c": 8, "beta": 118.77}, "sites": [["Al", "2a", 0, 0, 0], ["Al", "2a", 0.0376, 0, 0.475], ["Ge", "2a", 0.1943, 0, 0.8323], ["Ge", "2a", 0.6806, 0, 0.31]]}}, "notes_on_the_results": {"notes": ["No moments survive from a start with parallel spins."]}, "run_times": {"relaxation_and_ground_state": ["The learned potential PET-MAD, first guess at the structure, which DFT may not use (4 atoms): 14 s on 4 vCPUs (AMD EPYC).", "r²SCAN single point, 3 runs (4 atoms): from 8 s (120 k-points, spin-polarised) to 16 s (450 k-points, spin-polarised, light settings) on 4 vCPUs (AMD EPYC), summing to 34 s.", "r²SCAN relaxation, 2 runs (4 atoms): 8 s (480 k-points, 5 steps) and 41 s (2,688 k-points, 6 steps) on 16 vCPUs (AMD EPYC).", "r²SCAN single point with band energies (4 atoms, 540 k-points, bands at 730 k-points): 10 s on 16 vCPUs (AMD EPYC).", "Together these used 19 vCPU-minutes."]}}